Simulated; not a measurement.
{"formula": "MoMnAs2", "space_group": "Pmn2_1", "property": "band gap", "method": {"name": "HSE06, without phonons or spin–orbit coupling", "program": "dft", "known_error": "In our tests HSE06 closed several narrow gaps, of up to 0.3 eV, and an optical one of 0.75 eV. A zero can also be false where the real crystal has a lower symmetry."}, "notes": ["The run keeps the crystal's symmetry, so it could miss a gap that needs orbitals or charges to order.", "The remaining notes are on the crystal's structure and ground state.", "r²SCAN can give a metal moments that are too large, or that the real one lacks, and can choose the wrong order."], "structure": {"cell": {"a": 3.41, "b": 5.903, "c": 6.403}, "sites": [["Mo", "2a", 0, 0.2467, 0], ["Mn", "2a", 0, 0.7465, 0.1139], ["As", "2a", 0, 0.0524, 0.3806], ["As", "2a", 0, 0.5506, 0.733]], "relaxed_in": "r²SCAN", "starting_structure": "a calculated one from the Materials Project"}, "values": {"band_gap_eV": 0.0}, "ground_state": {"method": "r²SCAN", "program": "dft", "energy_above_hull_meV_per_atom": 34, "band_gap_eV": 0.0, "magnetic_order": "ferromagnetic"}, "notes_on_the_results": {"notes": ["The valence and conduction bands overlap, by at least 0.41 eV.", "Neither spin has a gap at the Fermi level in HSE06."]}, "run_times": {"this_property": ["HSE06 single point with band energies (8 atoms, 108 k-points, bands at 15 k-points, spin-polarised): 85 s on 16 vCPUs (AMD EPYC).", "HSE06 single point (8 atoms, 108 k-points, spin-polarised): 42 s on 16 vCPUs (AMD EPYC).", "Together these used 34 vCPU-minutes."]}}